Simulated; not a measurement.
{"formula": "CaCuZn", "space_group": "Imm2", "property": "plasma frequency and Fermi velocity", "method": {"name": "r²SCAN", "program": "The DFT code and BoltzTraP2 26.3.1", "known_error": "In our tests on 28 metals, its plasma frequencies missed the measured ones by 13% in the median and were mostly too high, most of all in the magnets Fe and FeSn, at 1.7 and 2.6 times the measured."}, "notes": ["BoltzTraP2 interpolated the bands from 2178 irreducible k-points. The sums over the Fermi surface are at 300 K, without spin–orbit coupling. The plasma frequency is Drude's, unscreened. All electrons are taken to have one mean free path λ, which isn't calculated. Correlations that make electrons heavier are left out."], "structure": {"cell": {"a": 4.41, "b": 7.261, "c": 7.275}, "sites": [["Ca", "2a", 0, 0, 0], ["Ca", "2b", 0, 0.5, 0.1055], ["Cu", "4d", 0, 0.1795, 0.3882], ["Zn", "4d", 0, 0.312, 0.7151]], "relaxed_in": "r²SCAN", "starting_structure": "a calculated one from the Open Quantum Materials Database"}, "values": {"plasma_frequency_eV": 4.87, "rms_fermi_velocity_1e5_m_per_s": 6.04, "resistivity_times_mean_free_path_1e-16_ohm_m2": 13.5, "lowest_plasma_frequency_eV": 4.11, "highest_plasma_frequency_eV": 6.07, "resistivity_times_mean_free_path_along_best_axis_1e-16_ohm_m2": 9.13, "resistivity_times_mean_free_path_along_worst_axis_1e-16_ohm_m2": 18.4}, "ground_state": {"method": "r²SCAN", "program": "dft", "energy_above_hull_meV_per_atom": 18, "magnetic_order": "none"}, "notes_on_the_results": {"notes": ["The plasma frequency is 6.07 eV along a, 4.17 along c and 4.11 along b, with a root mean square of 4.87. On their own k-mesh, these sums have 0.48 states per eV and atom at the Fermi level.", "The resistivity times λ is 9.13 × 10⁻¹⁶ Ω m² along a, 17.4 along b and 18.4 along c, with a harmonic mean of 13.5."]}, "run_times": {"this_property": ["r²SCAN single point with band energies (6 atoms, 384 k-points, bands at 136 k-points): 25 s on 4 vCPUs (Intel Xeon).", "r²SCAN single point with band energies, 7 runs (6 atoms, 384 k-points): from 9 s (bands at 320 k-points) to 28 s (bands at 1,089 k-points) on 16 vCPUs, summing to 2.2 min.", "BoltzTraP2, band interpolation and Boltzmann transport, 4 runs (6 atoms, 5 bands): from 14 s (136 irreducible k-points) to 56 s (2,178 irreducible k-points) on 4 vCPUs (AMD EPYC), summing to 99 s.", "Together these used 43 vCPU-minutes."]}}